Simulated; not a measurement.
{"formula": "Na2Ca3B5O8(SO4)2(OH)2Cl", "space_group": "C2/c", "property": "band gap", "method": {"name": "HSE06, without phonons or spin–orbit coupling, but for the values that name the coupling", "program": "dft"}, "notes": ["HSE06's band edges were sought on its k-mesh, at points where the ground state's bands lie at or near their edges, and where its own levels pointed to a narrower gap. So a place that symmetry doesn't fix is usually taken from those bands, and is only rough.", "Coordinates of k are in the reciprocal axes of the conventional cell."], "structure": {"cell": {"a": 10.088, "b": 7.825, "c": 18.704, "beta": 92.82}, "sites": [["Na", "8f", 0.157, 0.2775, 0.0764], ["Ca", "4e", 0, 0.3928, 0.25], ["Ca", "8f", 0.0879, 0.2595, 0.5975], ["H", "8f", 0.1523, 0.0551, 0.423], ["B", "4e", 0, 0.8067, 0.25], ["B", "8f", 0.1658, 0.0137, 0.8175], ["B", "8f", 0.2397, 0.2694, 0.7496], ["S", "8f", 0.1376, 0.477, 0.4223], ["Cl", "4a", 0, 0, 0], ["O", "8f", 0.0128, 0.4548, 0.3759], ["O", "8f", 0.0397, 0.1017, 0.8151], ["O", "8f", 0.1105, 0.3114, 0.7297], ["O", "8f", 0.1352, 0.345, 0.9499], ["O", "8f", 0.1383, 0.3542, 0.4809], ["O", "8f", 0.154, 0.1425, 0.2725], ["O", "8f", 0.22, 0.0338, 0.3891], ["O", "8f", 0.2291, 0.3709, 0.2096], ["O", "8f", 0.2471, 0.0446, 0.6223]], "relaxed_in": "r²SCAN", "starting_structure": "a calculated one from the Materials Project"}, "values": {"band_gap_eV": 7.51, "gap_type": "indirect, but nearly direct", "valence_top_at": "near k = (0.56, 0, −0.14)", "conduction_bottom_at": "Γ", "least_direct_gap_eV": 7.53, "least_direct_gap_at": "Γ", "band_gap_with_spin_orbit_eV": 7.51}, "ground_state": {"method": "r²SCAN", "program": "dft", "energy_above_hull_meV_per_atom": 0, "band_gap_eV": 6.37, "magnetic_order": "none"}, "notes_on_the_results": {"notes": ["Spin–orbit coupling doesn't change the gap in r²SCAN on this structure, and so is taken not to change HSE06's."], "on_the_method": {"known_error": "In our tests on 19 crystals other than halides to which it gave over 6 eV, HSE06 missed the measured gap, mostly an edge of absorption, by 0.65 eV on average, and was usually too narrow."}}, "run_times": {"this_property": ["HSE06 single point with band energies (66 atoms, 9 k-points, bands at 6 k-points): 61 s on 16 vCPUs (AMD EPYC).", "r²SCAN+SOC single point with band energies (66 atoms, 16 k-points, with a search for the band edges over many further k-points): 59 s on 16 vCPUs (AMD EPYC).", "Together these used 32 vCPU-minutes.", "Of these, the runs added for a study of the band edges with spin–orbit coupling (methods run: r²SCAN+SOC) used 16 vCPU-minutes.", "A calculation may also rest on runs that weren't added for it."]}}